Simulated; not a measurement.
{"material": "a (100) superlattice of rutile TiO₂ and SnO₂, with 3 and 3 planes of cations in turn, stress-free", "wanted": "its permittivity, soft modes and gap, as a capacitor's dielectric", "series": ["a (hkl) superlattice of rutile TiO₂ and SnO₂, with 3 and 3 planes of cations in turn, stress-free: the layers' plane changes", "a (100) superlattice of rutile TiO₂ and SnO₂, stress-free: the number of planes of each changes", "a (100) superlattice of rutile TiO₂ and another oxide, with 3 and 3 planes of cations in turn, stress-free: that oxide changes"], "method": "Plane-wave PAW DFT in VASP 6.6.1 (a patched build, r10), at 0 K and without spin, in a neutral periodic cell, Ti₆Sn₆O₂₄. It has a cutoff of 600 eV, mostly the GW potentials, a correction for Pulay stress, and 18 k-points, moved a quarter of a step off Γ. The learned potential PET-MAD searched for distortions from 34 shaken starts, and PBEsol relaxed its lowest 3 minima and went on from the lowest. Each functional relaxed the atoms and the lattice itself, and went on downhill wherever a vibration at Γ was unstable, alone or with a strain, whose stiffness was taken from the learned potential. So only distortions with this cell's period were tried. Force constants are by central differences: along all 105 directions in PBEsol, and along the soft and polar ones (17 in r²SCAN+rVV10 and 15 in the LDA) in the others, with PBEsol's between the rest. Optical permittivities and Born charges are by perturbation theory, which VASP doesn't have for meta-GGAs. So each permittivity that is labelled r²SCAN+rVV10 has that functional's structure and forces, but PBEsol's optical part and Born charges on that structure. For fields of 1 MV/cm, the atoms are relaxed at fixed strain under the field's forces on their zero-field Born charges, with the symmetry that the field leaves. Gaps are on a finer mesh through Γ. A hybrid's is for the r²SCAN+rVV10 structure, as PBEsol's gap there plus the hybrid's change from it on a coarse mesh. The dielectric-dependent hybrid is PBE0 with its share of exact exchange set to 1 over PBEsol's mean optical permittivity there.", "definitions": "Permittivities are relative and at fixed strain, for one domain with classical ions at 0 K, and have no part from moving walls, hopping defects or carriers. a, b and c are the conventional axes of the ideal rutile structure, as this cell deforms them. Where it shears them, values along a, b and c are along the three perpendicular directions that lie nearest to them. A mean is a third of the trace. A numerical range is for every force constant being 0.1 eV/Å² stiffer or softer, and a permittivity is given as over a value where a direction that carries a dipole is too flat to resolve. The permittivity between two fields is the change in electric displacement over the change in field, each applied to the relaxed cell. An axis's soft mode is the lowest transverse vibration that gives at least a tenth of the ions' permittivity along it, or else the one that gives most. Where several give about a tenth, a slight change in the forces can change which that is. A negative frequency is an imaginary one. A polar distortion is one that allows a polarisation which the ions on their ideal sites wouldn't, and may be only a dopant's off-centring. Shifts are from the nearest ideal sites, less the anions' mean shift. Their polarisation has no part from the electrons, and includes that of the atoms that move around a dopant or vacancy, which isn't ferroelectricity. Space groups hold within 0.012 Å, and coordinations are Hoppe's effective ones. A cell's framework is the bonds of the cations on Ti's sites, up to 1.3 times each one's mean length. The cell counts as its phase while it keeps most of the ideal framework's bonds, gains few others, and keeps roughly its shape, so it may be tilted, distorted, or rebuilt around a dopant.", "known_errors": ["Against measurements, where the first method is judged by marks that were set beforehand. In these checks alone, a cell with any polar distortion counts as having a 1/ε of 0, since none of the measured crystals is ferroelectric.", "1/ε of rutile, anatase, SnO₂ and GeO₂ at room temperature, in r²SCAN+rVV10, PBEsol and the LDA: 7 values are off by a mean 27%, 31% and 21%, or with signs −23%, −31% and −19% (mark 20%). That misses.", "1/ε of rutile, titanates and BaZrO₃ under 50 K, in r²SCAN+rVV10, PBEsol and the LDA: 6 values are off by a mean 32%, 49% and 31%, or with signs −27%, −49% and −2.7% (mark 20%). That misses.", "1/ε between undoped oxides or their axes, in r²SCAN+rVV10, PBEsol and the LDA: 20 changes are off by 23%, 24% and 26% of their mean size (mark 50%); the sign is right in 20, 20 and 20 of 20 (mark 80%). That passes. Scored again afterwards, with each polar cell's own permittivity: 20 changes are off by 24%, 26% and 26% of their mean size; the sign is right in 20, 19 and 20 of 20.", "SrTiO₃'s permittivity between ±1 MV/cm at room temperature, from a fit that is probably extrapolated, and which of two directions in rutile a field lowers more, in r²SCAN+rVV10, PBEsol and the LDA: 1 value is off by 39%, 54% and 17%, or with signs 39%, 54% and 17% (mark 30%); the sign is right in 1, 1 and 1 of 1 (mark 100%). That misses.", "Undoped oxides' soft modes at room temperature, in r²SCAN+rVV10, PBEsol and the LDA: 11 values are off by a mean 17%, 27% and 15%, or with signs −14%, −27% and −9% (mark 15%). That misses.", "Undoped oxides' lattice constants at room temperature, in r²SCAN+rVV10, PBEsol and the LDA: 12 values are off by a mean 0.2%, 0.3% and 1.2%, or with signs −0.2%, −0.3% and −1.2% (mark 0.5%). That passes.", "Undoped oxides' optical permittivity, which for the first method is PBEsol's on its structure, in r²SCAN+rVV10, PBEsol and the LDA: 7 values are off by a mean 15%, 16% and 15%, or with signs 15%, 16% and 15% (mark 10%). That misses.", "Undoped oxides' gaps, mostly optical ones, in HSE06, the dielectric-dependent hybrid, r²SCAN+rVV10, PBEsol and the LDA: 18 values are off by a mean 8%, 6%, 29%, 42% and 40%, or with signs −2.6%, 3.0%, −29%, −42% and −40% (mark 10%); 11 changes are off by 38%, 20%, 38%, 48% and 43% of their mean size (mark 50%); the sign is right in 10, 11, 10, 9 and 10 of 11 (mark 80%). That passes.", "No superlattice has a check against measurements.", "Undoped rutile TiO₂ is much too soft here. Its permittivity in r²SCAN+rVV10 is about 270 along a and 440 along c, against a measured 90 and 167 at room temperature, and 115 and 251 at 4 K (Samara and Peercy). So it probably turns polar too readily with strain or dopants. In PBEsol even the stress-free crystal distorts, by its vibration at (½, ½, ¼), which the real one doesn't.", "A ferroelectric cell's permittivity is that of one frozen domain. So a dopant or strain that makes it more polar can lower it here, and yet raise it at room temperature, by bringing the Curie point nearer. No such permittivity has a check against measurements.", "A finer k-mesh moved a soft mode's force constant by up to 0.1 eV/Å² in rutile, anatase and SrTiO₃, which is about 3% of a permittivity of 100, and 30% of one of 1,000. Equivalent axes can differ by as much. Four cases were repeated whole on finer meshes, which moved their gaps by under 1%.", "In the first 63 repeats in Quantum ESPRESSO, with other potentials, PBEsol's 1/ε differed by a median 3%. Soft crystals differed more: KTaO₃'s permittivity was about 330 here and 2,500 there, and BaO's 109 and 75.", "The learned potential slightly favours polar forms. Of the first 135 cells that were searched again from another seed, two ended lower, by 1 and 4 meV per formula unit. "], "doubts": ["Some of these results are doubtful; see the notes after them."], "static_permittivity_normal_to_the_layers": {"r²SCAN+rVV10": 20.9, "PBEsol": 21.9, "LDA": 21.3}, "static_permittivity_along_a_b_c": {"r²SCAN+rVV10": [20.9, 38.3, 46.2], "PBEsol": [21.9, 36.9, 32.8], "LDA": [21.3, 38.1, 49.2]}, "mean_static_permittivity": {"r²SCAN+rVV10": 35.1, "PBEsol": 30.6, "LDA": 36.2}, "optical_permittivity_along_a_b_c": {"PBEsol on the r²SCAN+rVV10 structure": [5.35, 5.65, 6.15], "PBEsol": [5.32, 5.6, 5.98], "LDA": [5.3, 5.63, 6.13]}, "normal to the layers": {"static_permittivity's_numerical_range": {"r²SCAN+rVV10": [20.8, 21.1], "PBEsol": [21.7, 22.2], "LDA": [21.1, 21.6]}, "permittivity_between_fields_of_±1_MV_per_cm": {"r²SCAN+rVV10": 20.9, "PBEsol": 21.8, "LDA": 21.3}, "polarisation_gained_in_each_field_uC_per_cm2": {"r²SCAN+rVV10": [1.76, 1.76], "PBEsol": [1.85, 1.85], "LDA": [1.8, 1.8]}, "energy_stored_in_each_field_J_per_cm3": {"r²SCAN+rVV10": [0.88, 0.88], "PBEsol": [0.92, 0.92], "LDA": [0.9, 0.9]}}, "soft_mode_along_a_b_c_per_cm": {"r²SCAN+rVV10": [249, 212, 91], "PBEsol": [233, 203, 230], "LDA": [239, 208, 89]}, "its_share_of_the_ions'_permittivity": {"r²SCAN+rVV10": [0.6, 0.84, 0.16], "PBEsol": [0.55, 0.78, 0.17], "LDA": [0.56, 0.75, 0.16]}, "the_cell's_lowest_and_highest_optical_vibration_per_cm": {"PBEsol": [85, 802]}, "gap_eV": {"r²SCAN+rVV10": 2.51, "PBEsol": 1.96, "LDA": 2.07, "HSE06": 3.68, "dielectric-dependent hybrid": 3.7}, "dielectric-dependent_hybrid's_share_of_exact_exchange": 0.175, "space_group": {"r²SCAN+rVV10": "P2, with a polar distortion", "PBEsol": "P2, with a polar distortion", "LDA": "P2, with a polar distortion"}, "a_b_c_A": {"r²SCAN+rVV10": [4.678, 4.663, 3.089], "PBEsol": [4.696, 4.677, 3.095], "LDA": [4.654, 4.633, 3.067]}, "angles_deg": {"r²SCAN+rVV10": [90.0, 90.0, 90.1], "PBEsol": [90.0, 90.0, 90.2], "LDA": [90.0, 90.0, 90.1]}, "volume_per_formula_unit_A3": {"r²SCAN+rVV10": 33.69, "PBEsol": 33.98, "LDA": 33.07}, "mean_polar_shift_of_Ti_along_a_b_c_A": {"r²SCAN+rVV10": [0.0, 0.0, 0.152], "PBEsol": [0.0, 0.0, 0.186], "LDA": [0.0, 0.0, 0.147]}, "polarisation_of_the_ions'_shifts_by_formal_charges_uC_per_cm2": {"r²SCAN+rVV10": 14.5, "PBEsol": 17.8, "LDA": 14.2}, "what_explains_them_in_r²SCAN+rVV10": {"by_element": {"Ti": {"mean_bond_A": 1.954, "shortest_bond_A": 1.872, "coordination": 5.5, "largest_shift_A": 0.19, "mean_PBEsol_born_charge_along_a_b_c_e": [4.68, 5.95, 6.73]}, "Sn": {"mean_bond_A": 2.046, "shortest_bond_A": 2.034, "coordination": 6.0, "largest_shift_A": 0.11, "mean_PBEsol_born_charge_along_a_b_c_e": [5.11, 4.35, 4.4]}, "O": {"largest_shift_A": 0.15, "mean_PBEsol_born_charge_along_a_b_c_e": [-2.45, -2.58, -2.78]}}, "framework's_bonds": {"ideal": 72, "lost": 0, "new": 0}, "valence_edge": {"over_the_mean_potential_at_the_oxygen_cores_eV": 122.67, "elements'_shares": {"O": 0.99}}, "conduction_edge": {"over_the_mean_potential_at_the_oxygen_cores_eV": 125.18, "elements'_shares": {"Ti": 0.67, "O": 0.18, "Sn": 0.15}}}, "changes": {"from": "rutile TiO₂, stress-free", "1000 over the mean static permittivity": {"r²SCAN+rVV10": 25.4, "PBEsol": 30.6, "LDA": 23.5, "methods_agree_on_the_sign": "yes"}, "the gap, in eV": {"r²SCAN+rVV10": 0.3, "PBEsol": 0.09, "LDA": 0.23, "HSE06": 0.28, "dielectric-dependent hybrid": 0.7, "methods_agree_on_the_sign": "yes"}}, "r²SCAN+rVV10_structure": {"cell_A": [[-0.006, 4.663, 0.0], [0.0, 0.0, 6.178], [14.034, -0.018, 0.0]], "fractional_positions": {"Ti": "0.9988 0.0196 0.0082; 0.5000 0.2724 0.1667; 0.9988 0.5196 0.0082; 0.5000 0.7724 0.1667; 0.0012 0.0196 0.3251; 0.0012 0.5196 0.3251", "Sn": "0.4994 0.2460 0.4919; 0.4994 0.7460 0.4919; 0.0000 0.9958 0.6667; 0.5006 0.2460 0.8414; 0.0000 0.4958 0.6667; 0.5006 0.7460 0.8414", "O": "0.3060 0.9959 0.1035; 0.6940 0.9959 0.2298; 0.8034 0.2456 0.0706; 0.1966 0.2456 0.2627; 0.3060 0.4959 0.1035; 0.6940 0.4959 0.2298; 0.8034 0.7456 0.0706; 0.1966 0.7456 0.2627; 0.2949 0.9959 0.4247; 0.6977 0.9959 0.5596; 0.8143 0.2462 0.3883; 0.1992 0.2458 0.5994; 0.2949 0.4959 0.4247; 0.6977 0.4959 0.5596; 0.8143 0.7462 0.3883; 0.1992 0.7458 0.5994; 0.3023 0.9959 0.7737; 0.7051 0.9959 0.9086; 0.8008 0.2458 0.7340; 0.1857 0.2462 0.9450; 0.3023 0.4959 0.7737; 0.7051 0.4959 0.9086; 0.8008 0.7458 0.7340; 0.1857 0.7462 0.9450"}}, "notes_on_the_results": {"doubts": ["In r²SCAN+rVV10, PBEsol and the LDA the cell is polar, so its permittivity may be a frozen ferroelectric's, and far from that at room temperature."]}, "run_times": ["a search with the learned potential PET-MAD, 3 runs (24 to 36 atoms): 56 to 167 s each on 16 vCPUs (AMD EPYC, Intel Xeon).", "PBEsol relaxation in VASP, 4 runs (36 atoms): 338 to 877 s each on 32 vCPUs (AMD EPYC, Intel Xeon).", "PBEsol forces on displaced atoms in VASP, 7 runs (36 atoms): 1,000 to 3,403 s each on 32 vCPUs (AMD EPYC, Intel Xeon).", "r²SCAN+rVV10 relaxation in VASP, 2 runs (36 atoms): 876 to 1,349 s each on 32 vCPUs (AMD EPYC, Intel Xeon).", "PBEsol permittivity and Born charges by perturbation theory in VASP, 2 runs (36 atoms): 2,477 to 3,100 s each on 32 vCPUs (AMD EPYC).", "r²SCAN+rVV10 forces on displaced atoms in VASP, 7 runs (36 atoms): 783 to 1,988 s each on 32 vCPUs (AMD EPYC, Intel Xeon).", "r²SCAN+rVV10 relaxation under constant forces in VASP (36 atoms): 2,319 s on 32 vCPUs (AMD EPYC).", "r²SCAN+rVV10 levels on a fine mesh in VASP (36 atoms): 424 s on 32 vCPUs (Intel Xeon).", "PBEsol relaxation under constant forces in VASP (36 atoms): 659 s on 32 vCPUs (AMD EPYC).", "PBEsol levels on a fine mesh in VASP, 2 runs (36 atoms): 210 to 382 s each on 32 vCPUs (AMD EPYC, Intel Xeon).", "LDA relaxation in VASP (36 atoms): 738 s on 32 vCPUs (AMD EPYC).", "LDA forces on displaced atoms in VASP, 2 runs (36 atoms): 1,434 to 1,444 s each on 32 vCPUs (AMD EPYC).", "LDA permittivity and Born charges by perturbation theory in VASP (36 atoms): 3,022 s on 32 vCPUs (AMD EPYC).", "LDA relaxation under constant forces in VASP (36 atoms): 498 s on 32 vCPUs (AMD EPYC).", "LDA levels on a fine mesh in VASP (36 atoms): 403 s on 32 vCPUs (AMD EPYC).", "HSE06 single point in VASP, 3 runs (24 to 36 atoms): 648 to 1,881 s each on 32 vCPUs (AMD EPYC, Intel Xeon).", "dielectric-dependent hybrid single point in VASP (36 atoms): 1,140 s on 32 vCPUs (AMD EPYC).", "PBEsol relaxation in VASP, 6 runs (24 atoms): 154 to 585 s each on 16 vCPUs (AMD EPYC, Intel Xeon).", "PBEsol forces on displaced atoms in VASP, 9 runs (24 atoms): 512 to 931 s each on 16 vCPUs (AMD EPYC, Intel Xeon).", "r²SCAN+rVV10 relaxation in VASP, 3 runs (24 atoms): 811 to 1,492 s each on 16 vCPUs (AMD EPYC).", "PBEsol permittivity and Born charges by perturbation theory in VASP, 2 runs (24 atoms): 1,226 to 1,533 s each on 16 vCPUs (AMD EPYC).", "r²SCAN+rVV10 forces on displaced atoms in VASP, 4 runs (24 atoms): 730 to 854 s each on 16 vCPUs (Intel Xeon).", "LDA relaxation in VASP, 2 runs (24 atoms): 320 to 877 s each on 16 vCPUs (AMD EPYC).", "LDA forces on displaced atoms in VASP, 2 runs (24 atoms): 286 to 532 s each on 16 vCPUs (AMD EPYC, Intel Xeon).", "PBEsol levels on a fine mesh in VASP, 2 runs (24 atoms): 229 to 295 s each on 16 vCPUs (AMD EPYC, Intel Xeon)."]}